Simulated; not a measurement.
{"formula": "Ta2Si2O8(SO4)", "space_group": "Cc", "property": "band gap", "method": {"name": "HSE06, without phonons or spin–orbit coupling, but for the values that name the coupling", "program": "dft"}, "notes": ["HSE06's band edges were sought on its k-mesh, at points where the ground state's bands lie at or near their edges, and where its own levels pointed to a narrower gap. So a place that symmetry doesn't fix is usually taken from those bands, and is only rough.", "The change that spin–orbit coupling makes to the gap is from HSE06 made self-consistent with it.", "Coordinates of k are in the reciprocal axes of the conventional cell."], "structure": {"cell": {"a": 15.295, "b": 8.789, "c": 9.108, "beta": 125.2}, "sites": [["Ta", "4a", 0, 0.2338, 0], ["Ta", "4a", 0.2235, 0.2521, 0.661], ["Si", "4a", 0.1112, 0.0331, 0.8299], ["Si", "4a", 0.2488, 0.3907, 0.3332], ["S", "4a", 0.4671, 0.1056, 0.8317], ["O", "4a", 0.0338, 0.1404, 0.8558], ["O", "4a", 0.0303, 0.0684, 0.1513], ["O", "4a", 0.0641, 0.3307, 0.4928], ["O", "4a", 0.137, 0.326, 0.1612], ["O", "4a", 0.1807, 0.0779, 0.4996], ["O", "4a", 0.183, 0.139, 0.795], ["O", "4a", 0.2527, 0.3625, 0.5123], ["O", "4a", 0.2539, 0.4286, 0.8042], ["O", "4a", 0.3489, 0.3037, 0.3547], ["O", "4a", 0.3766, 0.1807, 0.8228], ["O", "4a", 0.4591, 0.0581, 0.3514], ["O", "4a", 0.4605, 0.1338, 0.6683]], "relaxed_in": "r²SCAN", "starting_structure": "a calculated one from the Materials Project"}, "values": {"band_gap_eV": 5.58, "gap_type": "indirect", "valence_top_at": "zone-boundary point k = (1, 0, 0)", "conduction_bottom_at": "near k = (0.42, 0, −0.26)", "least_direct_gap_eV": 5.64, "least_direct_gap_at": "near k = (0.19, 0, −0.09)", "band_gap_with_spin_orbit_eV": 5.49, "least_direct_gap_with_spin_orbit_eV": 5.53}, "ground_state": {"method": "r²SCAN", "program": "dft", "energy_above_hull_meV_per_atom": 0, "band_gap_eV": 4.41, "band_gap_with_spin_orbit_eV": 4.31, "magnetic_order": "none"}, "notes_on_the_results": {"on_the_method": {"known_error": "In our tests on 35 oxides of early transition metals to which it gave over 4 eV, HSE06's gap was always wider than the measured one, mostly an edge of absorption, by 1.0 eV on average."}}, "run_times": {"this_property": ["HSE06 single point with band energies, 2 runs (34 atoms): 33 s (2×2×2 k-mesh, bands at 3 k-points) and 73 s (16 k-points, bands at 6 k-points) on 16 vCPUs (AMD EPYC).", "HSE06+SOC single point with band energies (34 atoms, 2×2×2 k-mesh, bands at 3 k-points): 3.6 min on 32 vCPUs (AMD EPYC).", "Together these used 2.4 vCPU-hours."]}}